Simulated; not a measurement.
{"material": "Hf0.75Zr0.25O2 with Si on 6.25% of the cation sites, stress-free", "series": ["Fluorite oxides with 2 Si on cation sites, in a cell of 32 formula units, stress-free: the host changes", "Hf0.75Zr0.25O2 with n Si on cation sites, in a cell of 32 formula units, stress-free: the number n changes", "Hf0.75Zr0.25O2 with 2 X on cation sites, in a cell of 32 formula units, stress-free: the element X changes"], "method": "Plane-wave PAW DFT in our DFT code, with static nuclei, in a neutral periodic cell of 32 formula units, Hf23Zr7Si2O64. Structures were searched with the learned potential PET-MAD, which also proposed the steps, and relaxed on r²SCAN+rVV10's forces at the k-point (¼, ¼, ¼). Values in r²SCAN, PBEsol and LDA are each relaxed again in that functional, on its own lattice, and HSE06's are single points on the r²SCAN+rVV10 structures. Energies, gaps and charges are taken on four k-points that include Γ, after a search for lower electronic states, which also tries spin in the main method, and in the others if the gap is narrow. A gap is between the last filled and the first empty level there, a defect's included. The smooth cutoff is centred at 570 eV, or 510 eV in HSE06. The cell's edges are free and its angles held, but for the monoclinic phase's own. The polar phase's long axis is a, its polar and spacer layers alternate along b, and its polar axis is c. Space groups are those of the pure oxides. Each phase was tested for a plateau by relaxing its atoms further, towards 0.001 eV/Å, and then its cell if they moved, and any fall of over 0.5 meV per formula unit was kept. The cations are in one fixed quasi-random arrangement. Coordinations are Hoppe's effective ones, with their weighted bond lengths. The search for the tetragonal phase leans against forms in which Hf and Zr lose their eighth bond, and of two searches for a sevenfold phase, one that keeps it whole is preferred to one that half collapses. Two cells' levels are lined up by the mean electrostatic potential at their O atoms. There is no vibrational, surface or interface energy.", "known_errors": ["The checks against measurements give mean differences, for r²SCAN+rVV10 unless another method is named. Our marks were set beforehand. A value's is in brackets, and changes between compositions or stresses have to be within 50% of their size, with 80% going the right way.", "The polar phase's lattice constants, against measured ones of HfO2 with Ce, Y or Zr and of ZrO2: 0.6% off on 16 values (mark 1%). This met our marks.", "The HSE06 gap, against a film of Hf0.5Zr0.5O2: 6% too high on 1 value (mark 10%). This met our marks.", "The tetragonal phase's energy over the monoclinic's at 0 K, against the heats of that change in hot HfO2 and ZrO2: 28% too high on 2 values (mark 30%); the change is 98% off. This missed our marks.", "Whether the dopants with which one lab found a high remanent polarisation (Y, La, Sr, Ba, Nd, Sm and Er) favour polar over monoclinic HfO2, at 6.25%, more than those with a low one (Al, Ga, In, Mg, Co and Ni): 42 of 42 pairs go the right way. This met our marks. The order within either group wasn't tested.", "Which way HfO2's phases move with more Y, Sr, Ba, Mg or Ce, against experiment: 5 of 6 go the right way. This met our marks. The wrong one is Mg's.", "Other dopants weren't checked, nor the effects of vacancies or strain.", "VASP's r²SCAN+rVV10 differs by 6% on 23 energies (of 36 meV per formula unit on average).", "In undoped crystals, on 33 energies (of 47 meV per formula unit on average), the differences from the RPA are 6% for r²SCAN+rVV10, 33% for r²SCAN, 13% for PBEsol, 35% for LDA and 50% for HSE06.", "A doped cell's stress-free phases are searched twice, the second time harder. So a lower form may remain.", "Another quasi-random arrangement of the dopants changed 84 energies between phases by 24% on average, and 28 meV per formula unit at most."], "doubts": ["Some of these results are doubtful; see the notes after them."], "energy_over_the_polar_phase_meV_per_formula_unit": {"monoclinic (P2₁/c)": {"r²SCAN+rVV10": -39.2, "r²SCAN": -55.2, "PBEsol": -51.5, "LDA": -40.8, "HSE06": -66.2, "methods_agree_on_the_sign": "yes"}, "antipolar orthorhombic (Pbca)": {"r²SCAN+rVV10": 10.9, "r²SCAN": 19.2, "PBEsol": 13.4, "LDA": 7.5, "HSE06": 23.1, "methods_agree_on_the_sign": "yes"}, "tetragonal (P4₂/nmc)": {"r²SCAN+rVV10": -20.4, "r²SCAN": -17.9, "PBEsol": -11.9, "LDA": -18.2, "HSE06": -19.4, "methods_agree_on_the_sign": "yes"}}, "lowest_of_these": {"r²SCAN+rVV10": "monoclinic", "r²SCAN": "monoclinic", "PBEsol": "monoclinic", "LDA": "monoclinic", "HSE06": "monoclinic"}, "r²SCAN+rVV10_over_the_polar_phase_in_two_other_quasi_random_arrangements_searched_once_meV_per_formula_unit": [{"monoclinic": -41.7, "antipolar": -7.6, "tetragonal": -3.6, "Pbcn": 40.8}, {"monoclinic": -34.0, "antipolar": 9.9, "tetragonal": -25.1, "Pbcn": 38.9}], "changes": {"from": "Hf0.75Zr0.25O2, stress-free", "the monoclinic (P2₁/c) phase's energy over the polar phase's, in meV per formula unit": {"r²SCAN+rVV10": 2.3, "r²SCAN": 3.5, "PBEsol": 7.1, "LDA": 6.0, "HSE06": 1.3, "methods_agree_on_the_sign": "too close to tell"}, "the antipolar orthorhombic (Pbca) phase's energy over the polar phase's, in meV per formula unit": {"r²SCAN+rVV10": 29.2, "r²SCAN": 33.7, "PBEsol": 28.8, "LDA": 24.8, "HSE06": 35.1, "methods_agree_on_the_sign": "yes"}, "the tetragonal (P4₂/nmc) phase's energy over the polar phase's, in meV per formula unit": {"r²SCAN+rVV10": -87.9, "r²SCAN": -87.3, "PBEsol": -74.7, "LDA": -71.9, "HSE06": -85.0, "methods_agree_on_the_sign": "yes"}, "the polar phase's gap, in eV": {"r²SCAN+rVV10": 0.03, "r²SCAN": 0.06, "PBEsol": 0.04, "LDA": 0.01, "HSE06": 0.05, "methods_agree_on_the_sign": "too close to tell"}, "the polar phase's last filled and first empty levels, in eV": {"HSE06": [0.01, 0.06]}}, "phases": {"polar orthorhombic (Pca2₁)": {"search": "PET-MAD relaxed 59 starts, of which 59 kept this phase, and r²SCAN+rVV10 refined 3.", "r²SCAN+rVV10": {"a_b_c_A": [5.281, 4.997, 5.027], "volume_per_cation_site_A3": 33.16, "by_element": {"Si": {"coordination": 5.3, "bond_A": 1.796, "bader_charge_e": 3.3}, "Hf": {"coordination": 6.3, "bond_A": 2.113, "bader_charge_e": 2.73}, "Zr": {"coordination": 6.6, "bond_A": 2.137, "bader_charge_e": 2.69}, "O": {"coordination": 3.1, "bond_A": 2.082, "bader_charge_e": -1.38}}, "mean_anion_shifts_from_fluorite_A": {"tetragonal_along_a": 0.398, "polar_along_c": 0.217, "antipolar_along_c": 0.267}, "rms_shift_from_the_pure_phase_A": 0.2}, "r²SCAN": {"a_b_c_A": [5.309, 5.006, 5.043]}, "PBEsol": {"a_b_c_A": [5.272, 4.995, 5.022]}, "LDA": {"a_b_c_A": [5.216, 4.957, 4.978]}, "gap_eV": {"r²SCAN+rVV10": 4.71, "r²SCAN": 4.73, "PBEsol": 4.16, "LDA": 4.15, "HSE06": 5.87}}, "monoclinic (P2₁/c)": {"search": "PET-MAD relaxed 67 starts, of which 67 kept this phase, and r²SCAN+rVV10 refined 5.", "r²SCAN+rVV10": {"a_b_c_A": [5.337, 5.114, 5.1], "angles_deg": [90.0, 90.0, 99.5], "volume_per_cation_site_A3": 34.32, "by_element": {"Si": {"coordination": 4.4, "bond_A": 1.722, "bader_charge_e": 3.29}, "Hf": {"coordination": 6.4, "bond_A": 2.114, "bader_charge_e": 2.72}, "Zr": {"coordination": 6.6, "bond_A": 2.133, "bader_charge_e": 2.69}, "O": {"coordination": 3.1, "bond_A": 2.073, "bader_charge_e": -1.38}}}, "r²SCAN": {"a_b_c_A": [5.353, 5.128, 5.114], "angles_deg": [90.0, 90.0, 99.6]}, "PBEsol": {"a_b_c_A": [5.323, 5.108, 5.112], "angles_deg": [90.0, 90.0, 99.8]}, "LDA": {"a_b_c_A": [5.271, 5.064, 5.072], "angles_deg": [90.0, 90.0, 99.8]}, "gap_eV": {"r²SCAN+rVV10": 4.55, "r²SCAN": 4.56, "PBEsol": 3.95, "LDA": 3.87, "HSE06": 5.7}, "last_filled_and_first_empty_levels'_shifts_from_the_polar_phase_eV": {"HSE06": [0.01, -0.16]}}, "antipolar orthorhombic (Pbca)": {"search": "PET-MAD relaxed 51 starts, of which 51 kept this phase, and r²SCAN+rVV10 refined 5.", "r²SCAN+rVV10": {"a_b_c_A": [5.188, 4.985, 5.052], "volume_per_cation_site_A3": 32.67, "by_element": {"Si": {"coordination": 4.6, "bond_A": 1.762, "bader_charge_e": 3.27}, "Hf": {"coordination": 6.8, "bond_A": 2.129, "bader_charge_e": 2.73}, "Zr": {"coordination": 6.8, "bond_A": 2.145, "bader_charge_e": 2.69}, "O": {"coordination": 3.2, "bond_A": 2.088, "bader_charge_e": -1.38}}}, "r²SCAN": {"a_b_c_A": [5.197, 4.999, 5.068]}, "PBEsol": {"a_b_c_A": [5.185, 4.983, 5.048]}, "LDA": {"a_b_c_A": [5.145, 4.942, 5.002]}, "gap_eV": {"r²SCAN+rVV10": 4.23, "r²SCAN": 4.23, "PBEsol": 3.68, "LDA": 3.67, "HSE06": 5.37}, "last_filled_and_first_empty_levels'_shifts_from_the_polar_phase_eV": {"HSE06": [0.14, -0.37]}}, "tetragonal (P4₂/nmc)": {"search": "PET-MAD relaxed 83 starts, of which 83 kept this phase, and r²SCAN+rVV10 refined 5.", "r²SCAN+rVV10": {"a_b_c_A": [5.195, 5.048, 5.036], "volume_per_cation_site_A3": 33.01, "by_element": {"Si": {"coordination": 4.0, "bond_A": 1.673, "bader_charge_e": 3.31}, "Hf": {"coordination": 6.4, "bond_A": 2.123, "bader_charge_e": 2.74}, "Zr": {"coordination": 6.6, "bond_A": 2.138, "bader_charge_e": 2.7}, "O": {"coordination": 3.0, "bond_A": 2.068, "bader_charge_e": -1.38}}, "rms_shift_from_the_pure_phase_A": 0.28, "share_of_Hf_and_Zr_with_eight_bonds_of_those_that_vacancies_allow": 0.67}, "r²SCAN": {"a_b_c_A": [5.219, 5.057, 5.047]}, "PBEsol": {"a_b_c_A": [5.184, 5.046, 5.032]}, "LDA": {"a_b_c_A": [5.125, 5.007, 4.992]}, "gap_eV": {"r²SCAN+rVV10": 4.81, "r²SCAN": 4.83, "PBEsol": 4.27, "LDA": 4.25, "HSE06": 5.99}, "last_filled_and_first_empty_levels'_shifts_from_the_polar_phase_eV": {"HSE06": [-0.07, 0.04]}}, "non-polar orthorhombic (Pbcn)": {"search": "PET-MAD relaxed 51 starts, of which 51 kept this phase, and r²SCAN+rVV10 refined 2.", "not_found": "In r²SCAN+rVV10 it relaxed to a structure nearer to the polar phase. It ended 0.20 Å rms from the pure polar phase, with 0 atoms over 0.7 Å from its sites, and 24% of the way to the Pbcn phase. That end lies at +0.0 meV per formula unit from the polar phase."}}, "r²SCAN+rVV10_structure_of_the_polar_phase": {"cell_A": [[10.563, 0.0, 0.0], [0.0, 9.994, 0.0], [0.0, 0.0, 10.053]], "fractional_positions": {"Si": "0.0280 0.9863 0.0009; 0.2163 0.4975 0.2663", "Hf": "0.0171 0.0103 0.4997; 0.9796 0.2362 0.7537; 0.0085 0.5019 0.4988; 0.9878 0.7549 0.2595; 0.2287 0.0034 0.7608; 0.2752 0.2653 0.0178; 0.2626 0.2422 0.5028; 0.2292 0.5092 0.7429; 0.2590 0.7335 0.4864; 0.5086 0.0088 0.0018; 0.4902 0.2551 0.2573; 0.4779 0.2446 0.7505; 0.5275 0.5147 0.9931; 0.5178 0.5042 0.5004; 0.4865 0.7416 0.2490; 0.4765 0.7411 0.7409; 0.7320 0.0058 0.2463; 0.7239 0.0083 0.7478; 0.7657 0.2426 0.9959; 0.7685 0.2387 0.4952; 0.7377 0.5121 0.7474; 0.7719 0.7521 0.9999; 0.7610 0.7440 0.5011", "Zr": "0.9906 0.2313 0.2353; 0.0237 0.5067 0.0066; 0.9844 0.7456 0.7495; 0.2384 0.0116 0.2444; 0.2715 0.7352 0.0008; 0.5093 0.0091 0.4985; 0.7442 0.5060 0.2486", "O": "0.1488 0.1489 0.1236; 0.1157 0.1429 0.3773; 0.1356 0.1434 0.6330; 0.0704 0.1022 0.8802; 0.0814 0.4076 0.1885; 0.1863 0.4100 0.4173; 0.0679 0.4037 0.6694; 0.1797 0.3993 0.9139; 0.1771 0.6111 0.1329; 0.1080 0.6268 0.3649; 0.1303 0.6437 0.6193; 0.1148 0.6441 0.8786; 0.0668 0.9097 0.1537; 0.1666 0.8923 0.4027; 0.0679 0.9063 0.6688; 0.1732 0.9054 0.9365; 0.3966 0.1268 0.1309; 0.3609 0.1065 0.3781; 0.3820 0.1057 0.6298; 0.3424 0.1222 0.8821; 0.3173 0.3771 0.1913; 0.4332 0.3369 0.4359; 0.3172 0.3461 0.6744; 0.4363 0.3491 0.9305; 0.4189 0.6353 0.1001; 0.3413 0.5985 0.3439; 0.3803 0.6060 0.6079; 0.3649 0.6047 0.8620; 0.3253 0.8537 0.1672; 0.4237 0.8363 0.4245; 0.3092 0.8405 0.6687; 0.4231 0.8548 0.9078; 0.6453 0.1426 0.1228; 0.6142 0.1431 0.3718; 0.6314 0.1472 0.6220; 0.5942 0.1389 0.8742; 0.5760 0.4093 0.1713; 0.6796 0.4035 0.4218; 0.5674 0.4119 0.6793; 0.6893 0.4101 0.9205; 0.6578 0.6401 0.1217; 0.6095 0.6398 0.3726; 0.6329 0.6426 0.6212; 0.6160 0.6528 0.8694; 0.5686 0.9067 0.1731; 0.6768 0.9075 0.4229; 0.5637 0.9058 0.6704; 0.6791 0.9132 0.9295; 0.9112 0.0936 0.0893; 0.8668 0.1044 0.3591; 0.8839 0.1050 0.6135; 0.8317 0.1362 0.8474; 0.8297 0.3395 0.1694; 0.9304 0.3397 0.4172; 0.8206 0.3482 0.6653; 0.9372 0.3463 0.9264; 0.9081 0.6172 0.1297; 0.8605 0.6112 0.3780; 0.8842 0.6088 0.6251; 0.8654 0.6164 0.8776; 0.8202 0.8418 0.1825; 0.9267 0.8448 0.4312; 0.8139 0.8416 0.6802; 0.9351 0.8678 0.9297"}}, "notes_on_the_results": {"doubts": ["The cell that is listed as tetragonal is so only on average. It has distorted with the cell's own period, and only 67% of the Hf and Zr that could have eight bonds keep them. An undistorted tetragonal phase would lie higher."]}, "run_times": ["one phase's search with PET-MAD, and its r²SCAN+rVV10 relaxations in our DFT code, 20 runs (96 atoms): 153 to 781 s each on 8 vCPUs (AMD EPYC, AMD EPYC 9755, Intel Xeon).", "tighter r²SCAN+rVV10 relaxations of the phases in our DFT code, 14 runs (96 atoms): 64 to 120 s each on 8 vCPUs (AMD EPYC 9755, Intel Xeon 6975P-C).", "r²SCAN+rVV10 single points in our DFT code, with a search for lower electronic states and Bader charges (96 atoms): 2,145 s on 8 vCPUs (AMD EPYC 9755).", "the phases, bands and saddle relaxed again in r²SCAN, in our DFT code, with steps from PET-MAD (96 atoms): 2,438 s on 8 vCPUs (Intel Xeon 6975P-C).", "tighter r²SCAN relaxations of the phases in our DFT code (96 atoms): 251 s on 8 vCPUs (AMD EPYC 9755).", "r²SCAN single points in our DFT code, with a search for lower electronic states (96 atoms): 926 s on 8 vCPUs (AMD EPYC 9755).", "the phases, bands and saddle relaxed again in PBEsol, in our DFT code, with steps from PET-MAD (96 atoms): 2,603 s on 8 vCPUs (AMD EPYC 9755).", "tighter PBEsol relaxations of the phases in our DFT code (96 atoms): 231 s on 8 vCPUs (Intel Xeon 6975P-C).", "PBEsol single points in our DFT code, with a search for lower electronic states (96 atoms): 235 s on 8 vCPUs (AMD EPYC 9755).", "the phases, bands and saddle relaxed again in LDA, in our DFT code, with steps from PET-MAD (96 atoms): 1,941 s on 8 vCPUs (AMD EPYC 9755).", "tighter LDA relaxations of the phases in our DFT code (96 atoms): 179 s on 8 vCPUs (AMD EPYC 9755).", "LDA single points in our DFT code, with a search for lower electronic states (96 atoms): 185 s on 8 vCPUs (AMD EPYC 9755).", "HSE06 single points in our DFT code, with a search for lower electronic states, 3 runs (96 atoms): 37 to 94 s each on one H100.", "r²SCAN+rVV10 single points in our DFT code, with a search for lower electronic states, 3 runs (96 atoms): 191 to 335 s each on 8 vCPUs (AMD EPYC 9755, Intel Xeon 6975P-C)."]}